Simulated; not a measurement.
{"title": "On β-ZrF₄(100), CH₃COOH hands one CH₃COO to one Zr atom, and leaves with one of the surface's halogen atoms", "sort": "barrier of a ligand exchange", "process": "A model of a step in thermal atomic layer etching. Materials and reagents are varied systematically, so this pair needn't be a known or workable etch.", "equation": "F* + CH₃COOH → CH₃COO* + HF", "notation": "A star marks what is bound to the surface. Each gas is the one written molecule, though some would condense or form dimers, as those of Al and Ga do strongly.", "surface": "β-ZrF₄(100). The reacting atom is one of the top Zr atoms, chosen for its low coordination. It starts with 6 F as neighbours, of which 1 F is terminal. Only paths that hand the ligand to that atom were searched.", "series": [{"series": "On fluorides and fluorinated surfaces, CH₃COOH hands one CH₃COO to a metal atom, and leaves with one of the surface's halogen atoms", "what_changes": "the surface", "here": "β-ZrF₄(100)"}, {"series": "On β-ZrF₄(100), HL hands one L to one Zr atom, and leaves with one of the surface's halogen atoms", "what_changes": "the ligand L", "here": "CH₃COO"}], "method": {"slab": "The slab was cut from the crystal, at r²SCAN+rVV10's lattice, as a stoichiometric and nonpolar one whose ending the learned potential PET-MAD chose. Both its sides were relaxed in r²SCAN+rVV10 before its lowest atoms were held. For this record DFT relaxed all but the 54 held atoms of the slab's 160 (Zr₃₂F₁₂₈), in a periodic cell of 12.59 by 12.59 Å at 75° (1.54 nm²) that is 27.5 Å high.", "dft": "Plane-wave PAW DFT, with a cutoff of 570 eV (around which the plane waves fade out), the Γ point alone, Gaussian smearing of 0.02 eV and a dipole correction. Each gas is one molecule in a box, at the same cutoff. Structures were converged on r²SCAN+rVV10's own forces, to 0.03 eV/Å unless a doubt says otherwise, by our optimiser, in which a learned potential only chooses the next point. Each energy is then a single point with a search for lower electronic states, magnetic ones included. The values in HSE06-D3(BJ), rev-vdW-DF2, RPBE and ωB97M-V are such single points on r²SCAN+rVV10's structures, and not those methods' own minima or saddles. RPBE has no dispersion term, so can put a state that dispersion binds, as it does a large adsorbed molecule, far too high.", "search": "Paths were searched with the potential PET-MAD (PET-MAD-S 1.6, learned from r²SCAN without spin), with D3(BJ) added. From 30 choices of reacting atoms it relaxed 210 poses with the bonds half made, tried to climb from 44 of them to saddles, and drove the bonds from 20 other starts, and found 10 paths, repeats included. The choices were of these sorts: H goes to a terminal F of the same Zr atom; H goes to a terminal F that isn't bonded to that Zr atom; H goes to a bridging F of the same Zr atom; H goes to a bridging F that isn't bonded to that Zr atom. 2 of the lowest paths were then tried in DFT. The record gives one that runs downhill from the gas if there is one, and otherwise the lowest, preferring those without side reactions. Each saddle has a negative curvature in DFT, and was followed down on both sides. A lower path, or another reaction altogether, may exist. Any barrier between the gas and the path's start wasn't searched for in DFT. Where a path's products lie above its saddle, it was ranked mostly by their energy in the potential. The potential also searched for deeper bound states, from about 30 starts in which the ligand had already passed. In r²SCAN+rVV10, none had a rise to the products over 0.1 eV above the path's largest.", "zero_point_terms": "They are harmonic, from the vibrations of 17 atoms at and around the reacting bonds, with all the others held.", "warnings": "The optimiser's points go through the program's interface for dynamics, which can warn of a trajectory's energy whenever the search jumps to an unrelated structure. A real change of electronic state at a given structure shows against its single point, and is then listed as a doubt."}, "known_errors": ["This sort missed our check against the temperatures at which chlorosilanes begin to exchange Cl for F on fluoride powders, which tests only an order. Over 14 cases, the path's highest point over the free reagent in r²SCAN+rVV10 put 16 of 22 like pairs (73%) in the measured order, where the mark was 75% and chance gives 50%. No other reagent or sort of surface was tested. Si(CH₃)₄, which doesn't react, lay above SiCl₄ on 5 of the 5 fluorides that have both values, where the mark was 5 of 6. No single step's measured barrier was found.", "A search with twice the effort and another seed led DFT to a highest saddle or a product over 0.1 eV lower in 8 of 28 repeated cases (by up to 1.19 eV), and to another sort of outcome in 3. On bare oxides alone, it found a lower one in 4 of 7. A finer k-mesh changed 14 cases' energies by 0.003 eV on average (0.4% of their mean size), and by at most 0.01.", "Molecules and crystals passed our check of the changes between like cases, against measured or tabulated enthalpies, which include the vibrations that these energies lack. r²SCAN+rVV10's mean errors, with their shares of the enthalpies' mean size, were 0.17 eV (5%) for 19 sublimations of halides, 0.10 eV (9%) for 13 gaseous dimers and adducts, 0.31 eV (33%) for 9 gas reactions that each exchange two to four F for Cl (half of it from InF₃ alone) and 0.33 eV (35%) for 4 reactions that form gaseous acetylacetonates. In the first two groups its values mostly lie above the enthalpies. On r²SCAN+rVV10's structures the four shares were 4, 8, 50 and 52% in HSE06-D3(BJ); 11, 10, 39 and 46% in rev-vdW-DF2; 43, 42, 41 and 53% in RPBE; 4, 5, 35 and 24% in ωB97M-V.", "Energies are electronic ones, extrapolated to no smearing, with no zero-point, thermal or entropy terms and no spin–orbit coupling. They hold for this slab and coverage, and the slab's size wasn't varied for this case."], "doubts": ["Some of these results are doubtful; see the notes after them."], "reacting_bonds": {"site_and_mechanism": "H goes to a terminal F that isn't bonded to that Zr atom", "bonds_to_form": ["O165–Zr25", "H161–F142"], "bonds_to_break": ["H161–O162"]}, "outcome": "One saddle was found on the path. The step's largest rise is from the adsorbed complex to the products apart.", "values": [{"quantity": "barrier", "definition": "The energy of the saddle less that of the adsorbed complex. The path itself starts 0.04 eV above the latter, and no barrier between those two was calculated.", "eV": {"r²SCAN+rVV10": 1.1, "HSE06-D3(BJ)": 1.29, "rev-vdW-DF2": 1.22, "RPBE": 1.64, "ωB97M-V": 1.11}, "agreement": "The slab's 4 methods with dispersion span 0.19 eV, or 17% of r²SCAN+rVV10's value.", "zero_point_term_to_add_eV": {"r²SCAN+rVV10": -0.08}}, {"quantity": "saddle's energy from the gas", "definition": "The energy of the saddle less that of the reactants apart. It's negative where the saddle lies below the gas's level.", "eV": {"r²SCAN+rVV10": -0.66, "HSE06-D3(BJ)": -0.33, "rev-vdW-DF2": -0.26, "RPBE": 1.11, "ωB97M-V": -0.65}, "agreement": "The slab's 4 methods with dispersion agree on the sign, and span 0.40 eV, or 61% of r²SCAN+rVV10's value. RPBE, without dispersion, has the opposite sign to r²SCAN+rVV10.", "zero_point_term_to_add_eV": {"r²SCAN+rVV10": 0.0}}, {"quantity": "reverse barrier", "definition": "The energy of the saddle less that of the path's end.", "eV": {"r²SCAN+rVV10": 0.21, "HSE06-D3(BJ)": 0.21, "rev-vdW-DF2": 0.24, "RPBE": 0.22, "ωB97M-V": 0.2}, "agreement": "The slab's 4 methods with dispersion span 0.04 eV, or 19% of r²SCAN+rVV10's value.", "zero_point_term_to_add_eV": {"r²SCAN+rVV10": -0.01}}, {"quantity": "largest rise", "definition": "Each method's own largest rise from one state to a later one, between the reactants and the products, among the states that it calculated. In r²SCAN+rVV10 it's from the adsorbed complex to the products apart.", "eV": {"r²SCAN+rVV10": 1.94, "HSE06-D3(BJ)": 1.91, "rev-vdW-DF2": 1.86, "RPBE": 1.76, "ωB97M-V": 1.9}, "agreement": "The slab's 4 methods with dispersion span 0.08 eV, or 4% of r²SCAN+rVV10's value.", "zero_point_term_to_add_eV": {"r²SCAN+rVV10": -0.14}}, {"quantity": "adsorption energy", "definition": "The energy of the adsorbed complex less that of the reactants apart. It's negative where the gas binds, before it reacts. Only places near the reacting sites were searched.", "eV": {"r²SCAN+rVV10": -1.76, "HSE06-D3(BJ)": -1.62, "rev-vdW-DF2": -1.48, "RPBE": -0.53, "ωB97M-V": -1.75}, "agreement": "The slab's 4 methods with dispersion agree on the sign, and span 0.28 eV, or 16% of r²SCAN+rVV10's value. RPBE, without dispersion, has the same sign as r²SCAN+rVV10.", "zero_point_term_to_add_eV": {"r²SCAN+rVV10": 0.08}}, {"quantity": "reaction energy", "definition": "The energy of the products apart less that of the reactants apart. It's negative where the step releases energy. The surface after was relaxed from this path's end, and may not be in its lowest form.", "eV": {"r²SCAN+rVV10": 0.18, "HSE06-D3(BJ)": 0.29, "rev-vdW-DF2": 0.38, "RPBE": 1.23, "ωB97M-V": 0.15}, "agreement": "The slab's 4 methods with dispersion agree on the sign, and span 0.23 eV, or 128% of r²SCAN+rVV10's value. RPBE, without dispersion, has the same sign as r²SCAN+rVV10.", "zero_point_term_to_add_eV": {"r²SCAN+rVV10": -0.06}}, {"quantity": "reaction energy before anything leaves", "definition": "The energy of the path's end less that of the reactants apart.", "eV": {"r²SCAN+rVV10": -0.87, "HSE06-D3(BJ)": -0.54, "rev-vdW-DF2": -0.49, "RPBE": 0.89, "ωB97M-V": -0.85}, "agreement": "The slab's 4 methods with dispersion agree on the sign, and span 0.38 eV, or 44% of r²SCAN+rVV10's value. RPBE, without dispersion, has the opposite sign to r²SCAN+rVV10.", "zero_point_term_to_add_eV": {"r²SCAN+rVV10": 0.01}}, {"quantity": "desorption energy of what leaves", "definition": "The energy of the products apart less that of the path's end. It includes the surface's relaxation afterwards, and no barrier to it was searched for.", "eV": {"r²SCAN+rVV10": 1.05, "HSE06-D3(BJ)": 0.84, "rev-vdW-DF2": 0.87, "RPBE": 0.34, "ωB97M-V": 0.99}, "agreement": "The slab's 4 methods with dispersion agree on the sign, and span 0.21 eV, or 20% of r²SCAN+rVV10's value. RPBE, without dispersion, has the same sign as r²SCAN+rVV10.", "zero_point_term_to_add_eV": {"r²SCAN+rVV10": -0.07}}, {"quantity": "reaction energy once the surface has settled", "definition": "The same equation's energy, with the surface after in the lowest form that a separate search found for the ligand on that atom. It was relaxed by DFT, at a cutoff of 570 eV throughout, and no path to it was calculated. This record's doubts don't cover that form.", "eV": {"r²SCAN+rVV10": -0.7, "rev-vdW-DF2": -0.52, "RPBE": 0.21, "HSE06-D3(BJ)": -0.69, "ωB97M-V": -0.74}, "agreement": "The slab's 4 methods with dispersion agree on the sign, and span 0.22 eV, or 31% of r²SCAN+rVV10's value. RPBE, without dispersion, has the opposite sign to r²SCAN+rVV10."}], "rate_constants": {"about": "log₁₀ of rates in s⁻¹ over one saddle at one site, by harmonic transition-state theory. Each takes its method's energies, and r²SCAN+rVV10's quantum vibrations of the atoms that the zero-point terms cover, with those under 50 cm⁻¹ raised to that. The spread is that of the methods with dispersion. It isn't the whole error, since tunnelling, other paths, anharmonic motion and the other atoms' entropy are left out. None is given where a barrier is too low for the theory, or from a molecule that the method binds by under 3kT. They haven't been checked against measurements, and aren't rates of growth or etching.", "tables": [{"of": "From the gas over the saddle. It's for a free site and an ideal gas at 1 Torr, and holds while adsorbed molecules mostly desorb again. None is given where they would mostly fill the site. The products lie above this saddle, so the whole step can be far slower.", "rates": [{"celsius": 350, "log10_per_second": {"r²SCAN+rVV10": null, "HSE06-D3(BJ)": 2.1, "rev-vdW-DF2": 1.5, "RPBE": -9.5, "ωB97M-V": null}}]}, {"of": "From the adsorbed complex over the saddle. The molecule can desorb instead, so this doesn't rank gases by how readily they react. The products lie above this saddle, so the whole step can be far slower.", "rates": [{"celsius": 150, "log10_per_second": {"r²SCAN+rVV10": 0.0, "HSE06-D3(BJ)": -2.2, "rev-vdW-DF2": -1.4, "RPBE": -6.4, "ωB97M-V": 0.0}, "spread_in_decades": 2.2}, {"celsius": 250, "log10_per_second": {"r²SCAN+rVV10": 2.4, "HSE06-D3(BJ)": 0.7, "rev-vdW-DF2": 1.3, "RPBE": -2.7, "ωB97M-V": 2.4}, "spread_in_decades": 1.7}, {"celsius": 350, "log10_per_second": {"r²SCAN+rVV10": 4.1, "HSE06-D3(BJ)": 2.6, "rev-vdW-DF2": 3.1, "RPBE": -0.3, "ωB97M-V": 4.1}, "spread_in_decades": 1.5}]}, {"of": "Backwards from the path's end over the saddle. The molecule can desorb instead, so this doesn't rank gases by how readily they react.", "rates": [{"celsius": 150, "log10_per_second": {"r²SCAN+rVV10": 10.6, "HSE06-D3(BJ)": 10.7, "rev-vdW-DF2": 10.3, "RPBE": 10.6, "ωB97M-V": 10.8}, "spread_in_decades": 0.5}, {"celsius": 250, "log10_per_second": {"r²SCAN+rVV10": 11.2, "HSE06-D3(BJ)": 11.2, "rev-vdW-DF2": 11.0, "RPBE": 11.1, "ωB97M-V": 11.3}, "spread_in_decades": 0.3}, {"celsius": 350, "log10_per_second": {"r²SCAN+rVV10": 11.6, "HSE06-D3(BJ)": 11.6, "rev-vdW-DF2": 11.4, "RPBE": 11.5, "ωB97M-V": 11.7}, "spread_in_decades": 0.3}]}]}, "notes": ["The potential also found a route to the products apart with no saddle, whose top it puts at +0.0 eV, so the gas may be able to leave without crossing this one."], "states": {"about": "All of these are r²SCAN+rVV10's, unless a key names another method. An atom's number is its place in the cell, and a bonded neighbour is any atom within about 1.3 times the sum of the covalent radii, which at a saddle can be a mere contact. Energies count from the surface before the step, with any arriving gas far away. An imaginary wavenumber is from DFT's curvature along a direction that the optimiser's model gave, so its size is a lower limit. Stiff vibrations are the harmonic ones above 1300 cm⁻¹, of the atoms around the reacting bonds alone. A slab's gap and edges are those of the whole thin slab at its k-points, surface states and underside included, so they aren't the material's own. Where a molecule has no bound empty level, its LUMO is a state of its box. The dipole is the whole cell's, and is positive where its positive end is on top. A bond is called parted once it's over a fifth longer than at first, so its atoms can still be bonded neighbours.", "in_order": [{"state": "the surface before the step", "is": "a minimum", "bonded_neighbours_Å": {"Zr25": "F143 1.88, F133 2.02, F110 2.03, F119 2.04, F124 2.05, F116 2.12", "F142": "Zr21 1.91"}, "bader_charges_e": {"Zr25": 2.88, "F142": -0.69}, "gap_eV": {"r²SCAN+rVV10": 5.56, "HSE06-D3(BJ)": 7.06}, "band_edges_from_the_vacuum_eV": {"r²SCAN+rVV10": {"highest_filled": -10.82, "lowest_empty": -5.26}, "HSE06-D3(BJ)": {"highest_filled": -11.98, "lowest_empty": -4.92}}, "dipole_e_Å": 0.01}, {"state": "the arriving gas", "is": "a molecule of C₂H₄O₂", "lengths_Å": {"H161–O162": 0.97}, "bonded_neighbours_Å": {"H161": "O162 0.97", "O162": "H161 0.97, C163 1.36", "O165": "C163 1.20"}, "bader_charges_e": {"H161": 0.59, "O162": -1.15, "O165": -1.23}, "homo_lumo_gap_eV": {"r²SCAN+rVV10": 6.05, "HSE06-D3(BJ)": 7.23}}, {"state": "the adsorbed complex", "is": "a minimum off the path, the lowest that was found with the gas whole, which may lie at another site", "energy_eV": -1.76, "lengths_Å": {"H161–O162": 0.99, "O165–Zr25": 2.2, "H161–F143": 1.7}, "bonded_neighbours_Å": {"Zr25": "F143 1.94, F116 2.07, F110 2.07, F133 2.07, F119 2.08, F124 2.10, O165 2.20", "F143": "Zr25 1.94", "H161": "O162 0.99", "O162": "H161 0.99, C163 1.30", "O165": "C163 1.25, Zr25 2.20"}, "bader_charges_e": {"Zr25": 2.9, "F143": -0.7, "H161": 0.66, "O162": -1.19, "O165": -1.27, "sum over the atoms from the gas": 0.11}, "gap_eV": {"r²SCAN+rVV10": 4.66, "HSE06-D3(BJ)": 5.97}, "dipole_e_Å": 0.48}, {"state": "the path's start", "is": "a minimum", "energy_eV": -1.73, "lengths_Å": {"O165–Zr25": 2.14, "H161–F142": 1.58, "H161–O162": 1.0}}, {"state": "the saddle", "is": "a saddle", "energy_eV": -0.66, "lengths_Å": {"O165–Zr25": 2.06, "H161–F142": 0.95, "H161–O162": 2.18}, "angles_deg": {"O162–H161–F142": 134}, "imaginary_wavenumber_per_cm": 418, "bonded_neighbours_Å": {"Zr25": "F143 1.89, F116 2.09, F119 2.10, F133 2.10, F110 2.14, F124 2.20, O165 2.06", "F142": "H161 0.95, Zr21 2.36", "H161": "F142 0.95", "O162": "C163 1.26, Zr26 2.37", "O165": "C163 1.28, Zr25 2.06"}, "bader_charges_e": {"Zr25": 2.88, "F142": -0.76, "H161": 0.77, "O162": -1.28, "O165": -1.27}, "gap_eV": {"r²SCAN+rVV10": 3.75, "HSE06-D3(BJ)": 5.08}, "dipole_e_Å": 0.53, "other_bonds_since_the_reactants": "Zr26–O162 formed, and Zr21–F142 parted"}, {"state": "the path's end", "is": "a minimum", "energy_eV": -0.87, "lengths_Å": {"O165–Zr25": 2.05, "H161–F142": 1.01, "H161–O162": 2.94}, "bonded_neighbours_Å": {"Zr25": "F143 1.89, F116 2.10, F119 2.11, F133 2.11, F110 2.14, F124 2.19, O165 2.05", "F142": "H161 1.01, Zr21 2.25", "H161": "F142 1.01", "O162": "C163 1.25, Zr26 2.23", "O165": "C163 1.28, Zr25 2.05"}, "bader_charges_e": {"Zr25": 2.88, "F142": -0.77, "H161": 0.76, "O162": -1.27, "O165": -1.27}, "gap_eV": {"r²SCAN+rVV10": 3.7, "HSE06-D3(BJ)": 5.03}, "dipole_e_Å": 0.56, "other_bonds_since_the_reactants": "Zr26–O162 formed"}, {"state": "the surface after the step", "is": "a minimum", "lengths_Å": {"O165–Zr25": 2.05}, "stiff_vibrations_per_cm": [1360, 1402, 1446, 1470, 1577, 3048, 3122, 3176], "bonded_neighbours_Å": {"Zr25": "F143 1.90, F116 2.09, F133 2.10, F119 2.12, F124 2.16, F110 2.26, O165 2.05", "O162": "C163 1.25, Zr26 2.27", "O165": "C163 1.29, Zr25 2.05"}, "bader_charges_e": {"Zr25": 2.88, "O162": -1.26, "O165": -1.26}, "gap_eV": {"r²SCAN+rVV10": 3.7, "HSE06-D3(BJ)": 5.03}, "band_edges_from_the_vacuum_eV": {"r²SCAN+rVV10": {"highest_filled": -8.33, "lowest_empty": -4.63}, "HSE06-D3(BJ)": {"highest_filled": -9.3, "lowest_empty": -4.27}}, "dipole_e_Å": 0.55, "other_bonds_since_the_reactants": "Zr26–O162 formed"}, {"state": "the leaving gas", "is": "a molecule of HF", "lengths_Å": {"H161–F142": 0.92}, "stiff_vibrations_per_cm": [4093], "bonded_neighbours_Å": {"F142": "H161 0.92", "H161": "F142 0.92"}, "bader_charges_e": {"F142": -0.72, "H161": 0.72}, "homo_lumo_gap_eV": {"r²SCAN+rVV10": 9.74, "HSE06-D3(BJ)": 10.74}}]}, "structures": {"about": "Positions in Å of the reacting groups and the atoms that hold them, with the vacuum along +z. The minima and saddles are r²SCAN+rVV10's. The slab is periodic in its plane, so two bonded atoms may be printed a cell apart.", "the path's start": "Zr21 18.62 9.62 17.93; Zr25 15.16 11.81 18.01; Zr26 12.37 7.23 17.03; F110 17.10 11.05 18.14; F116 16.06 12.90 16.43; F119 13.24 11.71 17.23; F124 15.29 10.41 16.37; F133 14.39 13.75 18.18; F142 17.19 8.50 18.70; F143 15.54 12.21 19.82; H161 15.94 8.39 19.66; O162 15.17 8.41 20.29; C163 14.33 9.33 19.95; C164 13.19 9.55 20.87; O165 14.48 10.00 18.90; H166 13.39 10.47 21.42; H167 13.08 8.72 21.56; H168 12.28 9.72 20.29", "the saddle": "Zr21 18.62 9.65 17.86; Zr25 15.16 11.89 17.97; Zr26 12.45 7.24 17.17; F110 17.06 10.92 18.07; F116 16.04 12.86 16.34; F119 13.24 11.67 17.14; F124 15.28 10.37 16.39; F133 14.17 13.75 18.06; F142 16.96 8.46 19.04; F143 15.99 12.71 19.46; H161 16.23 7.91 18.81; O162 14.10 8.26 18.52; C163 13.91 9.22 19.32; C164 13.04 9.09 20.52; O165 14.47 10.36 19.15; H166 13.41 9.72 21.32; H167 12.94 8.05 20.83; H168 12.04 9.46 20.25", "the path's end": "Zr21 18.61 9.60 17.88; Zr25 15.15 11.87 17.97; Zr26 12.46 7.25 17.19; F110 17.04 10.85 18.13; F116 16.06 12.86 16.36; F119 13.24 11.68 17.12; F124 15.27 10.37 16.39; F133 14.18 13.74 18.07; F142 17.02 8.35 18.88; F143 15.98 12.69 19.47; H161 16.73 7.39 18.85; O162 13.96 8.28 18.50; C163 13.85 9.21 19.33; C164 13.06 9.07 20.58; O165 14.43 10.34 19.14; H166 13.53 9.64 21.38; H167 12.94 8.02 20.84; H168 12.08 9.50 20.39"}, "notes_on_the_results": {"doubts": ["Another proposed path, which might be lower, came to nothing in DFT. It reacted in another way first.", "This path leaves the surface 0.88 eV above its lowest form, so its reaction energy, and any rise to its products, overstate what the exchange has to cost."]}, "run_times": ["search for a molecule's low forms with the learned potential OrbMol-v2, 2 runs (2 to 8 atoms): 14 to 16 s each on 8 vCPUs (AMD EPYC, Intel Xeon).", "search for the step's paths with the learned potential PET-MAD and D3(BJ) (168 atoms): 13,033 s on 16 vCPUs (AMD EPYC).", "r²SCAN+rVV10 relaxation, with the learned potential PET-MAD choosing the steps, 12 runs (160 to 168 atoms): 53 to 258 s each on 16 vCPUs (AMD EPYC, AMD EPYC 9755, Intel Xeon, Intel Xeon 6975P-C).", "r²SCAN+rVV10 single point, with a search for lower electronic states, 15 runs (160 to 168 atoms): 111 to 509 s each on 16 vCPUs (AMD EPYC, AMD EPYC 9755, Intel Xeon, Intel Xeon 6975P-C).", "r²SCAN+rVV10 relaxation of a molecule in the DFT code, with the learned potential PET-MAD choosing the steps, 3 runs (2 to 8 atoms): 15 to 82 s each on 8 vCPUs (AMD EPYC, AMD EPYC 9755, Intel Xeon).", "r²SCAN+rVV10 single point of a molecule in the DFT code, with a search for lower electronic states, 5 runs (2 to 8 atoms): 14 to 43 s each on 8 vCPUs (AMD EPYC, AMD EPYC 9755).", "r²SCAN+rVV10 search for saddles and their ends in the DFT code, with the learned potential PET-MAD choosing the steps (168 atoms): 11,514 s on 16 vCPUs (Intel Xeon).", "rev-vdW-DF2 single point of a molecule in the DFT code, with a search for lower electronic states, 4 runs (2 to 8 atoms): 14 to 28 s each on 8 vCPUs (AMD EPYC, AMD EPYC 9755).", "RPBE single point of a molecule in the DFT code, with a search for lower electronic states, 4 runs (2 to 8 atoms): 8 to 12 s each on 8 vCPUs (AMD EPYC, AMD EPYC 9755).", "HSE06-D3(BJ) single point of a molecule in the DFT code, with a search for lower electronic states, 4 runs (2 to 8 atoms): 13 to 28 s each on 8 vCPUs (AMD EPYC, AMD EPYC 9755).", "ωB97M-V single point of a molecule in the DFT code, with a search for lower electronic states, 4 runs (2 to 8 atoms): 36 to 117 s each on 8 vCPUs (AMD EPYC, AMD EPYC 9755).", "rev-vdW-DF2 single point, with a search for lower electronic states, 3 runs (160 to 166 atoms): 52 to 176 s each on 16 vCPUs (AMD EPYC, AMD EPYC 9755).", "RPBE single point, with a search for lower electronic states, 3 runs (160 to 166 atoms): 42 to 106 s each on 16 vCPUs (AMD EPYC, Intel Xeon 6975P-C).", "HSE06-D3(BJ) single point, with a search for lower electronic states (160 atoms): 771 s on 16 vCPUs (AMD EPYC 9755).", "ωB97M-V single point, with a search for lower electronic states (160 atoms): 1,841 s on 16 vCPUs (AMD EPYC).", "rev-vdW-DF2 single points on 4 structures in the DFT code, with a search for lower electronic states (168 atoms): 596 s on 16 vCPUs (AMD EPYC 9755).", "RPBE single points on 4 structures in the DFT code, with a search for lower electronic states (168 atoms): 724 s on 16 vCPUs (Intel Xeon Platinum 8259CL).", "HSE06-D3(BJ) single points on 4 structures in the DFT code, with a search for lower electronic states (168 atoms): 119 s on one H100.", "ωB97M-V single points on 4 structures in the DFT code, with a search for lower electronic states (168 atoms): 245 s on one H100.", "r²SCAN+rVV10 force constants by finite differences in the DFT code, 5 runs (160 to 168 atoms): 1,121 to 2,552 s each on 16 vCPUs (AMD EPYC 9755, Intel Xeon 6975P-C).", "r²SCAN+rVV10 force constants by finite differences in the DFT code, 2 runs (2 to 8 atoms): 41 to 201 s each on 8 vCPUs (AMD EPYC, AMD EPYC 9755).", "search for bound states with the learned potential PET-MAD and D3(BJ) (168 atoms): 853 s on 16 vCPUs (AMD EPYC).", "HSE06-D3(BJ) single point, with a search for lower electronic states (160 atoms): 23 s on one H200.", "ωB97M-V single point, with a search for lower electronic states (160 atoms): 59 s on one H200.", "search for low forms with the learned potential PET-MAD and D3(BJ) (166 atoms): 2,735 s on 16 vCPUs (AMD EPYC).", "HSE06-D3(BJ) single point, with a search for lower electronic states (166 atoms): 25 s on one H100.", "ωB97M-V single point, with a search for lower electronic states (166 atoms): 73 s on one H100.", "r²SCAN+rVV10 relaxation of a molecule in the DFT code, with the learned potential OrbMol-v2 choosing the steps, 2 runs (2 to 8 atoms): 12 to 18 s each on 16 vCPUs (AMD EPYC)."]}